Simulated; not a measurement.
{"material": "amorphous SiO₂/largely crystalline HfO₂ with an oxide layer of 50% Ca and 50% Sm", "family": "dipole layers between amorphous silica and largely crystalline hafnia", "design": {"dopant": "Sm", "codopant": "Ca", "share": 50}, "added_cations_1e14_per_cm2": {"Ca": 3.63, "Sm": 3.63}, "method": "Learned potentials made this structure. NEP89 quenched the two films, and PET-MAD relaxed them, and then, with every mass set to 25 u, melted the middle of the stack at 5000 K, held it at 3200 K for 4.5 ps, cooled it to 1400 K in 9 ps and then to 100 K, and relaxed it. r²SCAN in our DFT code at 500 eV (PAW, Γ point, dipole correction) then relaxed it for up to 12 steps, towards 0.12 eV/Å. Atoms tagged 0 stayed where the potentials put them, and those tagged 2 moved as one body. The undoped stacks' and crystalline oxides' values were calculated beforehand in our DFT code, with the same PAW files. A threshold shift is the vacuum step of a blank, which is the same stack with a layer of HfO₂, less this stack's. The learned potential is poor for open 4f shells, so it melted Y in place of Sm, and only the DFT relaxation tells the two apart. There Sm is trivalent, with its 4f electrons held in the core, so their levels are left out of the gap.", "check_against_measurements": "This method missed its check: for six elements, differences between mean shifts were 0.32 V off, where 0.25 was allowed and predicting no change gives 0.44. That supports a large change's direction, and not its size. The other quantities are unchecked. No measured shift was compared for Ca. No measured shift was compared for Sm.", "limits": "There is no silicon channel, gate metal or fixed charge, and the layer was put at the interface by hand. The potentials have no explicit long-range electrostatics. PET-MAD's energies favour large dipoles more than r²SCAN's do, so it probably exaggerates differences between layers. The slab's free faces can set its gap. The melt's height is fixed by an assumed volume for each oxide, which the added thickness mostly repeats.", "note": "This is one small glass. Its step scatters from glass to glass by 0.6 to 1.2 V, depending on the layer, so only the mean of many is a prediction. A state's shares are as our DFT code divides it among the atoms, and another division would give other shares.", "caution": "Some of these results are doubtful; see the notes after them.", "zero_of_the_shifts": "The blank only adds HfO₂ to HfO₂, which should shift nothing, yet its vacuum step lies 0.26 ± 0.05 V from that of the stack with no layer, for an unknown cause. So the zero of these shifts is unsure by about that much, and those from the blank were mostly more negative than the measured ones.", "threshold_shift_of_all_cells_V": {"mean": -0.645, "standard_error": 0.078, "cells": 128, "mean_from_the_stack_with_no_layer": -0.38}, "r2SCAN": {"vacuum_step_hafnia_less_silica_eV": -1.953, "slab_gap_eV": 4.126, "highest_filled_state_shares": {"O": 0.95, "Si": 0.03, "Hf": 0.0, "Ca": 0.0, "Sm": 0.01}, "lowest_empty_state_shares": {"O": 0.4, "Si": 0.0, "Hf": 0.58, "Ca": 0.0, "Sm": 0.01}, "threshold_shift_V": 0.263, "largest_force_left_eV_per_angstrom": 0.073, "dopants": {"Ca": {"effective_coordination_number": 4.39, "oxygen_bond_angstrom": 2.293, "share_of_its_oxygens_on_Si": 0.71, "share_of_its_oxygens_on_Hf": 0.5}, "Sm": {"effective_coordination_number": 5.36, "oxygen_bond_angstrom": 2.334, "share_of_its_oxygens_on_Si": 0.58, "share_of_its_oxygens_on_Hf": 0.63}}, "Si_O_Si_bridges": 40, "oxygens_on_one_Si": 16, "O_O_bonds": 0}, "structure_from_the_learned_potentials": {"cell_angstrom": [10.5, 10.5, 29.0], "elements": "O O O O O O O O O Si O O Si Si O Si Si Si O O O O O O O Si O O O O O Si O O O O O O O O O O Si Si Si O Si O O O Si O O O Si Si O O Si Si Si O Si O Si Si O O Si O Si Si O Hf O O O O O O O Hf Hf O O O Hf Hf O Hf O O O Hf Hf O Hf O O O Hf O O O O O O Hf O O O O Hf O O Hf O Hf Hf O O O O Hf O Hf O O O O O Hf O Hf Hf O Hf Hf O Hf O Hf O O O O Ca O Ca Sm Sm O Sm O Sm O O O Ca Ca O O", "tags": "100100010010101110101101110110001101111000110010000000101110111110110000222121121221112121122211111112121211212221111122122112111222221221222122111111111111111111", "positions_angstrom": [[1.52, 1.357, 10.399], [7.977, 2.748, 6.882], [0.426, 9.484, 7.465], [3.513, 1.63, 15.391], [2.584, 2.646, 5.755], [4.185, 0.449, 6.216], [9.515, 9.741, 5.278], [1.655, 5.732, 9.928], [2.039, 4.202, 7.781], [7.746, 1.691, 8.078], [9.531, 3.663, 18.435], [6.371, 1.012, 7.621], [2.558, 0.674, 9.387], [0.568, 9.525, 5.838], [5.859, 7.854, 12.941], [5.353, 5.17, 9.725], [1.436, 5.214, 11.441], [9.56, 9.828, 8.252], [2.701, 9.525, 9.343], [1.297, 8.131, 5.341], [7.408, 8.454, 10.794], [4.19, 0.828, 9.703], [8.597, 4.931, 5.641], [8.449, 0.314, 11.516], [7.304, 2.164, 9.574], [1.573, 2.112, 11.852], [0.085, 3.268, 6.253], [8.522, 6.006, 10.218], [8.22, 3.656, 11.355], [8.351, 9.051, 7.497], [9.152, 0.88, 8.082], [5.559, 10.349, 6.874], [6.483, 2.129, 12.304], [10.37, 5.206, 11.896], [2.138, 6.81, 7.516], [9.172, 7.675, 14.834], [9.676, 9.3, 9.76], [0.207, 1.93, 12.718], [1.946, 3.689, 11.57], [9.245, 4.48, 8.225], [2.243, 1.184, 7.907], [7.773, 6.522, 7.592], [8.741, 9.316, 11.09], [5.985, 7.925, 11.364], [9.147, 3.828, 6.716], [1.614, 5.299, 5.458], [6.778, 2.903, 10.91], [8.038, 7.598, 5.255], [1.598, 0.23, 5.505], [6.657, 4.666, 8.852], [1.607, 3.85, 6.263], [4.051, 5.562, 8.775], [10.165, 6.702, 6.621], [6.602, 9.758, 5.734], [8.774, 5.184, 11.593], [1.216, 6.734, 6.181], [2.755, 1.506, 12.742], [4.866, 8.896, 10.725], [4.346, 9.68, 9.458], [2.69, 1.112, 6.338], [7.035, 3.763, 16.134], [2.274, 6.194, 12.442], [9.646, 8.947, 13.887], [5.688, 6.418, 10.702], [2.51, 6.084, 14.064], [8.066, 5.465, 8.772], [5.398, 3.855, 10.758], [9.557, 8.596, 12.32], [8.619, 6.443, 6.219], [5.19, 9.317, 8.106], [2.451, 5.576, 8.529], [8.099, 9.102, 5.885], [5.586, 3.972, 21.928], [4.116, 7.473, 23.315], [2.82, 2.226, 23.69], [4.014, 6.029, 19.215], [5.263, 9.222, 23.74], [6.652, 5.796, 20.04], [8.124, 0.697, 17.589], [8.115, 3.974, 21.738], [1.729, 4.337, 17.973], [6.702, 5.722, 22.218], [1.452, 2.225, 22.215], [5.421, 0.728, 18.934], [9.155, 5.672, 19.879], [5.352, 7.384, 17.034], [1.453, 9.224, 22.213], [0.43, 9.693, 18.527], [0.014, 2.222, 23.742], [3.533, 0.336, 19.581], [8.517, 3.181, 15.612], [2.821, 9.227, 23.688], [2.819, 5.728, 23.689], [4.116, 0.472, 23.318], [7.795, 4.154, 19.52], [3.177, 0.153, 17.641], [3.112, 4.001, 19.341], [4.193, 8.67, 19.318], [7.063, 5.239, 15.479], [2.598, 2.138, 19.948], [0.768, 7.655, 15.895], [2.866, 7.474, 21.73], [0.367, 1.108, 18.358], [5.261, 5.722, 23.74], [8.746, 10.23, 14.39], [8.07, 5.725, 23.694], [7.208, 2.292, 20.127], [4.826, 1.455, 16.854], [0.336, 3.975, 21.928], [6.798, 9.025, 20.117], [0.337, 7.475, 21.927], [0.014, 9.224, 23.74], [9.367, 7.474, 23.32], [0.582, 2.348, 15.803], [0.709, 9.103, 14.354], [5.677, 7.32, 18.943], [9.26, 9.69, 19.617], [0.151, 5.43, 18.573], [4.115, 3.972, 23.318], [8.116, 0.474, 21.736], [10.152, 6.151, 16.796], [8.072, 2.226, 23.695], [8.117, 7.473, 21.736], [9.718, 2.126, 17.147], [1.631, 5.638, 20.104], [6.703, 2.224, 22.22], [1.852, 9.405, 20.034], [7.673, 7.759, 18.103], [2.055, 8.005, 17.493], [2.866, 0.474, 21.732], [5.588, 0.474, 21.928], [9.368, 0.472, 23.319], [0.337, 0.474, 21.924], [1.451, 5.726, 22.214], [2.528, 7.448, 19.517], [5.262, 2.223, 23.745], [6.704, 9.224, 22.218], [7.422, 0.403, 19.471], [5.59, 7.473, 21.927], [9.366, 3.973, 23.322], [8.072, 9.226, 23.693], [8.728, 7.711, 19.759], [2.863, 3.974, 21.734], [0.013, 5.724, 23.743], [2.815, 7.478, 14.907], [5.917, 2.733, 15.565], [4.547, 2.489, 13.514], [10.127, 9.137, 16.804], [1.533, 0.803, 14.492], [3.979, 8.782, 16.441], [8.578, 1.606, 13.081], [4.092, 3.123, 17.851], [7.786, 9.229, 16.348], [3.628, 4.927, 14.328], [9.207, 5.395, 14.838], [8.06, 5.646, 12.948], [1.033, 5.759, 14.73], [6.953, 3.851, 17.744], [5.826, 5.91, 13.768], [2.495, 3.599, 16.048], [0.193, 7.538, 19.123], [5.721, 10.173, 16.23]]}, "structure_after_r2SCAN": {"cell_angstrom": [10.5, 10.5, 29.0], "elements": "O O O O O O O O O Si O O Si Si O Si Si Si O O O O O O O Si O O O O O Si O O O O O O O O O O Si Si Si O Si O O O Si O O O Si Si O O Si Si Si O Si O Si Si O O Si O Si Si O Hf O O O O O O O Hf Hf O O O Hf Hf O Hf O O O Hf Hf O Hf O O O Hf O O O O O O Hf O O O O Hf O O Hf O Hf Hf O O O O Hf O Hf O O O O O Hf O Hf Hf O Hf Hf O Hf O Hf O O O O Ca O Ca Sm Sm O Sm O Sm O O O Ca Ca O O", "tags": "100100010010101110101101110110001101111000110010000000101110111110110000222121121221112121122211111112121211212221111122122112111222221221222122111111111111111111", "positions_angstrom": [[1.435, 1.133, 10.374], [7.977, 2.748, 6.882], [0.426, 9.484, 7.465], [3.856, 1.346, 15.183], [2.584, 2.646, 5.755], [4.185, 0.449, 6.216], [9.515, 9.741, 5.278], [1.568, 5.759, 9.868], [2.039, 4.202, 7.781], [7.746, 1.691, 8.078], [9.976, 3.452, 18.218], [6.371, 1.012, 7.621], [2.527, 0.556, 9.351], [0.568, 9.525, 5.838], [5.805, 7.775, 13.012], [5.344, 5.138, 9.733], [1.428, 5.127, 11.336], [9.56, 9.828, 8.252], [2.718, 9.417, 9.276], [1.297, 8.131, 5.341], [7.424, 8.31, 10.901], [4.137, 0.748, 9.739], [8.597, 4.931, 5.641], [8.457, 0.13, 11.571], [7.352, 2.152, 9.569], [1.521, 2.034, 11.736], [0.085, 3.268, 6.253], [8.59, 6.039, 10.185], [8.224, 3.721, 11.294], [8.351, 9.051, 7.497], [9.152, 0.88, 8.082], [5.559, 10.349, 6.874], [6.576, 2.064, 12.223], [10.4, 5.202, 11.964], [2.138, 6.81, 7.516], [9.636, 7.407, 14.682], [9.657, 9.228, 9.726], [0.211, 1.877, 12.671], [1.803, 3.573, 11.275], [9.245, 4.48, 8.225], [2.243, 1.184, 7.907], [7.773, 6.522, 7.592], [8.78, 9.166, 11.084], [5.967, 7.843, 11.429], [9.147, 3.828, 6.716], [1.614, 5.299, 5.458], [6.828, 2.907, 10.878], [8.038, 7.598, 5.255], [1.598, 0.23, 5.505], [6.657, 4.666, 8.852], [1.607, 3.85, 6.263], [4.051, 5.562, 8.775], [10.165, 6.702, 6.621], [6.602, 9.758, 5.734], [8.791, 5.224, 11.562], [1.216, 6.734, 6.181], [2.776, 1.557, 12.611], [4.891, 8.844, 10.744], [4.35, 9.614, 9.468], [2.69, 1.112, 6.338], [7.428, 3.513, 16.01], [2.464, 5.946, 12.28], [10.04, 8.693, 13.722], [5.679, 6.361, 10.732], [2.871, 5.779, 13.847], [8.066, 5.465, 8.772], [5.403, 3.793, 10.727], [9.745, 8.396, 12.175], [8.619, 6.443, 6.219], [5.19, 9.317, 8.106], [2.451, 5.576, 8.529], [8.099, 9.102, 5.885], [6.144, 3.724, 21.719], [4.674, 7.224, 23.106], [3.379, 1.978, 23.481], [4.544, 5.806, 18.859], [5.821, 8.974, 23.532], [7.158, 5.566, 19.824], [8.587, 0.422, 17.414], [8.674, 3.726, 21.529], [2.154, 4.016, 17.8], [7.261, 5.474, 22.01], [2.01, 1.977, 22.006], [5.928, 0.487, 18.698], [9.683, 5.414, 19.722], [5.965, 7.392, 16.702], [2.011, 8.976, 22.004], [0.935, 9.472, 18.339], [0.572, 1.974, 23.533], [4.066, 0.075, 19.374], [8.863, 2.878, 15.441], [3.38, 8.979, 23.479], [3.378, 5.48, 23.48], [4.674, 0.224, 23.109], [8.296, 3.91, 19.338], [3.64, -0.074, 17.453], [3.592, 3.759, 19.114], [4.737, 8.426, 19.151], [7.513, 5.032, 15.497], [3.137, 1.894, 19.746], [1.216, 7.395, 15.714], [3.424, 7.226, 21.522], [0.799, 0.889, 18.201], [5.819, 5.474, 23.531], [9.177, 9.957, 14.31], [8.629, 5.477, 23.485], [7.733, 2.04, 19.94], [5.23, 1.285, 16.602], [0.894, 3.727, 21.72], [7.318, 8.752, 19.884], [0.895, 7.226, 21.718], [0.573, 8.976, 23.532], [9.925, 7.226, 23.112], [0.939, 2.113, 15.635], [1.125, 8.816, 14.091], [6.19, 7.086, 18.674], [9.755, 9.425, 19.398], [0.648, 5.191, 18.385], [4.673, 3.723, 23.11], [8.674, 0.226, 21.527], [10.63, 5.911, 16.622], [8.63, 1.978, 23.486], [8.676, 7.225, 21.527], [10.115, 1.867, 16.998], [2.19, 5.406, 19.88], [7.262, 1.976, 22.011], [2.384, 9.165, 19.818], [8.202, 7.361, 17.927], [2.585, 7.743, 17.264], [3.424, 0.226, 21.523], [6.146, 0.226, 21.719], [9.927, 0.224, 23.11], [0.896, 0.226, 21.715], [2.009, 5.477, 22.006], [3.06, 7.218, 19.258], [5.821, 1.975, 23.536], [7.262, 8.975, 22.009], [7.908, 0.159, 19.277], [6.148, 7.225, 21.718], [9.924, 3.725, 23.113], [8.63, 8.978, 23.484], [9.254, 7.445, 19.563], [3.422, 3.726, 21.525], [0.571, 5.476, 23.534], [3.197, 7.16, 14.67], [6.277, 2.59, 15.329], [4.668, 2.437, 13.273], [10.695, 8.928, 16.599], [1.775, 0.574, 14.306], [4.418, 8.684, 15.99], [8.589, 1.438, 13.204], [4.533, 2.94, 17.593], [8.135, 8.891, 16.172], [4.029, 4.66, 14.063], [9.65, 5.082, 14.585], [8.117, 5.679, 12.932], [1.498, 5.347, 14.623], [7.367, 3.454, 17.62], [6.099, 5.878, 14.013], [2.806, 3.354, 15.829], [0.722, 7.297, 18.915], [6.19, 10.1, 15.904]]}, "notes_on_the_results": {"known_limit": "Where our DFT code holds a lanthanide's 4f shell in the core, it uses pslibrary's PAW files with an added f projector. That projector was set by agreement with VASP, so a repeat in VASP isn't wholly independent. "}, "run_times": ["melt and quench of 2 cells with the learned potential PET-MAD, 64 runs (162 atoms): 2,143 to 5,808 s each on 4 vCPUs (AMD EPYC, Intel Xeon).", "r²SCAN relaxation in our DFT code, 128 runs (162 atoms): 126 to 911 s each on 16 vCPUs (AMD EPYC, Intel Xeon).", "HSE06 single point in our DFT code, 4 runs (162 atoms): 661 to 1,191 s each on 16 vCPUs (AMD EPYC, Intel Xeon)."]}